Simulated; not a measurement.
{"formula": "GaSbO4", "space_group": "I4_1md", "property": "large polarons", "method": {"name": "r²SCAN, by Fröhlich's model and Feynman's solution of it, from the band masses, the Born charges and the vibrations at Γ", "program": "dft", "known_error": "In our tests on six simple semiconductors and halides, the electrons' coupling lay within 20% of the value that follows from measurements in five (listed by Devreese, arXiv:cond-mat/0004497) and was half of it in CuCl (whose measured phonon we took from memory), and holes, edges of d or f bands and compounds of Pb, Bi or Po weren't tested."}, "notes": ["Spin–orbit coupling is left out. Where an edge is made of the levels of Sb, other than s levels, it can change that carrier's mass severalfold, and the other values change with the mass.", "Masses are in electron masses, at the polar phonons' energy from each band edge, and α is the Fröhlich coupling. The model leaves out short-range forces, which can trap a carrier whatever its α.", "The remaining notes are on the crystal's structure and ground state.", "The gap in r²SCAN is typically 20 to 30% too narrow, by our tests."], "caution": "Some of these results are doubtful; see the notes after them.", "values": {"electron_frohlich_coupling": 1.1, "electron_polaron_binding_meV": 85, "electron_polaron_mass_m_e": 0.31, "hole_frohlich_coupling": 2.67, "hole_polaron_binding_meV": 211, "hole_polaron_mass_m_e": 2.6, "mean_longitudinal_polar_phonon_meV": 76}, "structure": {"cell": {"a": 6.509, "c": 6.091}, "sites": [["Ga", "4a", 0, 0, 0], ["Sb", "4a", 0, 0, 0.4858], ["O", "8b", 0, 0.1917, 0.7418], ["O", "8b", 0, 0.1976, 0.2445]], "relaxed_in": "r²SCAN", "starting_structure": "a calculated one from the Open Quantum Materials Database"}, "ground_state": {"method": "r²SCAN", "program": "dft", "energy_above_hull_meV_per_atom": 0, "magnetic_order": "none"}, "notes_on_the_results": {"notes": ["ε∞ is 4.08 and ε₀ is 11.9, and 1/ε∞ − 1/ε₀, as a mean over directions, is 0.161. The longitudinal polar modes that screen most lie between 46 and 97 meV.", "Electrons, at Γ: the conductivity mass is 0.26, and α uses ⟨√m⟩² = 0.26. Summed over the polar modes, α is 1.10, and with a mean phonon of 76 meV the length √(ħ/2mω) is 14.0 Å. The polaron is bound by 85.1 meV, and its mass is 0.31.", "Holes, at Γ: the conductivity mass is 1.5, and α uses ⟨√m⟩² = 1.5. Summed over the polar modes, α is 2.67, and with a mean phonon of 76 meV the length √(ħ/2mω) is 5.7 Å. That is only a few atomic spacings, so the model's values are rough, and the carrier may well trap itself and hop. The polaron is bound by 211 meV, and its mass is 2.6."]}, "run_times": {"this_property": ["r²SCAN DFPT Γ-point phonons, permittivity and Born charges with their ground state (12 atoms, 5×5×5 k-mesh, further k-points of its own for the field's response): 25 s on 16 vCPUs (AMD EPYC).", "r²SCAN single point with band energies (12 atoms, 4×4×4 k-mesh, bands at 49 k-points): 9 s on 4 vCPUs (AMD EPYC).", "Together these used 7.3 vCPU-minutes."]}}